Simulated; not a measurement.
{"formula": "Fe2Co3Al", "space_group": "Cmmm", "property": "electric field gradients and quadrupole couplings", "method": {"name": "r²SCAN", "program": "dft", "known_error": "In our tests on 74 crystals, none a known magnet or with a U, 83 quadrupole couplings lay typically 10% from the measured ones, but small ones can be far off, and in four salts with nearly degenerate d orbitals Fe's Mössbauer splittings were mostly 1.6 to 3 times too large."}, "notes": ["The gradients are for atoms at rest. Vzz is the tensor's principal value of largest size. A coupling is the size of eQVzz/h, for the isotope's tabulated quadrupole moment Q (Stone, IAEA, INDC(NDS)-0833, 2021). A site's number counts its element's sites in the structure's order.", "The gradients are those of the magnetic state, whose order, uneven filling of the orbitals or slight distortion can give a site a gradient or an asymmetry that the structure's symmetry forbids. Where it makes a site's atoms differ, the largest is given. An NQR line leaves out the hyperfine field of that order, which would split it.", "The remaining notes are on the crystal's structure and ground state.", "r²SCAN puts the magnetic metals Cr, Fe and Co too low in energy beside many of their compounds, so one that has been made can seem unstable, most of all where that element is among its competing phases.", "r²SCAN can give a metal moments that are too large, or that the real one lacks, and can choose the wrong order."], "caution": "Some of these results are doubtful; see the notes after them.", "structure": {"cell": {"a": 4.004, "b": 12.03, "c": 2.846}, "sites": [["Fe", "4i", 0, 0.3352, 0], ["Co", "2c", 0.5, 0, 0.5], ["Co", "4j", 0, 0.1711, 0.5], ["Al", "2a", 0, 0, 0]], "relaxed_in": "r²SCAN", "starting_structure": "a calculated one from the Alexandria database"}, "values": {"sites": {"Fe": {"Vzz_1e21_V_per_m2": -0.67, "asymmetry": 0.9}, "Co1": {"Vzz_1e21_V_per_m2": -0.3, "asymmetry": 0.69, "isotope": "59Co", "quadrupole_coupling_size_MHz": 3.01, "highest_NQR_line_MHz": 0.613}, "Co2": {"Vzz_1e21_V_per_m2": 0.75, "asymmetry": 0.27, "isotope": "59Co", "quadrupole_coupling_size_MHz": 7.57, "highest_NQR_line_MHz": 1.61}, "Al": {"Vzz_1e21_V_per_m2": -0.56, "asymmetry": 0.55, "Vzz_axis": "along a", "isotope": "27Al", "quadrupole_coupling_size_MHz": 1.97, "highest_NQR_line_MHz": 0.562}}}, "ground_state": {"method": "r²SCAN", "program": "dft", "energy_above_hull_meV_per_atom": 16, "magnetic_order": "ferromagnetic"}, "notes_on_the_results": {"notes": ["By Löwdin's projections, Al's p orbital along the axis of Vzz holds 0.96 electrons, and the two across it 0.90 each on average. These counts move charge from anions to cations, so they compare only between sites with like neighbours, and to about 0.03 electron. In our tests an imbalance of under 0.2 electron followed the gradient poorly.", "At Fe, Co1 and Co2, a coarser mesh of k-points may change the gradient by up to a quarter, or by 0.04 × 10²¹ V/m² where it is small.", "Where the asymmetry is near 1, Vzz's sign and axis say little."]}, "run_times": {"this_property": ["r²SCAN single point with electric field gradients, 2 runs (6 atoms, spin-polarised): 35 s (2,688 k-points) and 76 s (5,700 k-points) on 16 vCPUs (AMD EPYC).", "r²SCAN single point (6 atoms, 1,152 k-points, spin-polarised): 75 s on 4 vCPUs (AMD EPYC).", "Together these used 35 vCPU-minutes."]}}